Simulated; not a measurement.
{"formula": "La2NiAlO6", "space_group": "C2/m", "property": "phonon spectrum", "method": {"name": "harmonic phonons by finite displacements in r²SCAN+U", "program": "The DFT code for the forces and phonopy 4.13 for the interpolation, with our own scripts for the force constants and sums", "known_error": "In our tests of r²SCAN on magnetic insulators, mostly with a U, the highest optical frequency at Γ, without any longitudinal shift, was typically 1% from the measured one and at worst 35% (17 crystals), and the entropy, which lacks the spins' part, up to 22% too low (4)."}, "notes": ["The force constants are from frozen waves at 6 distinct wavevectors, on a superlattice that is at least 10 Å across.", "The LO–TO splitting is from Born charges and ε∞ found by perturbation theory with PBEsol+U, on the crystal as relaxed in PBEsol+U, with a U of 6.2 eV on Ni, so the longitudinal modes and the highest frequency are less sure than the rest.", "The sums over the modes are given whether or not the crystal survives to each temperature, and leave out anharmonicity, thermal expansion and the spins' part.", "An instability between the calculated wavevectors could be missed, as could a weak one to a uniform strain.", "The Debye temperature is that of a Debye spectrum with the same mean frequency, and can lie far from the usual one, which rests on the sound waves.", "Wavevectors q are in the reciprocal axes of the conventional cell.", "The remaining notes are on the crystal's structure and ground state.", "In our tests on oxides, the gap in r²SCAN with a U missed measured ones by 0.5 eV on average, and was about as often too wide as too narrow.", "r²SCAN+U can choose the wrong magnetic order, or give one to a crystal that really has none."], "caution": "Some of these results are doubtful; see the notes after them.", "values": {"has_imaginary_modes": false, "highest_frequency_cm-1": 728, "optical_frequencies_at_gamma_cm-1": [63, 99, 136, 149, 157, 159, 171, 183, 222, 264, 303, 303, 360, 372, 375, 393, 398, 405, 424, 431, 438, 440, 471, 613, 618, 637, 711], "frequencies_at_zone_boundary_cm-1": {"q = (1, 0, 0)": [26, 83, 107, 129, 148, 148, 168, 197, 198, 231, 258, 266, 320, 331, 335, 342, 347, 373, 376, 381, 411, 413, 422, 505, 506, 576, 611, 614, 631, 683], "q = (1/2, 1/2, 0)": [85, 101, 116, 117, 133, 134, 187, 201, 204, 212, 266, 273, 276, 314, 317, 346, 355, 367, 381, 392, 404, 431, 470, 508, 514, 544, 548, 593, 668, 723], "q = (1/2, 1/2, 1/2)": [88, 90, 101, 112, 127, 136, 207, 215, 216, 263, 275, 283, 298, 313, 328, 338, 347, 358, 359, 392, 408, 446, 464, 493, 499, 596, 600, 614, 631, 680], "q = (0, 0, 1/2)": [90, 103, 103, 116, 121, 133, 176, 189, 210, 220, 230, 240, 253, 328, 329, 337, 367, 378, 382, 389, 404, 443, 490, 511, 521, 540, 553, 586, 690, 724], "q = (1, 0, 1/2)": [91, 91, 103, 121, 124, 132, 177, 188, 210, 218, 218, 237, 282, 302, 329, 336, 349, 373, 380, 388, 408, 426, 474, 523, 525, 528, 550, 612, 657, 728]}, "dispersion_cm-1": {"(ζ, 0, 0)": {"ζ = 0": [0, 0, 0, 63, 99, 136, 149, 157, 159, 181, 218, 222, 264, 303, 347, 371, 375, 380, 393, 398, 410, 424, 431, 440, 467, 471, 618, 637, 647, 711], "ζ = 1/2*": [1, 71, 113, 113, 116, 134, 156, 173, 188, 189, 222, 269, 271, 319, 332, 366, 366, 378, 380, 390, 407, 422, 430, 475, 478, 512, 615, 633, 648, 699], "ζ = 1": [26, 83, 107, 129, 148, 148, 168, 197, 198, 231, 258, 266, 320, 331, 335, 342, 347, 373, 376, 381, 411, 413, 422, 505, 506, 576, 611, 614, 631, 683]}, "(0, ζ, 0)": {"ζ = 0": [0, 0, 0, 63, 99, 136, 149, 157, 171, 183, 213, 222, 273, 303, 303, 360, 372, 391, 398, 405, 424, 431, 438, 440, 471, 492, 613, 637, 656, 711], "ζ = 1/2*": [84, 92, 116, 128, 130, 142, 181, 196, 211, 225, 250, 278, 303, 310, 312, 319, 364, 367, 372, 405, 413, 426, 478, 488, 525, 541, 554, 613, 646, 723], "ζ = 1": [26, 83, 107, 129, 148, 148, 168, 197, 198, 231, 258, 266, 320, 331, 335, 342, 347, 373, 376, 381, 411, 413, 422, 505, 506, 576, 611, 614, 631, 683]}, "(0, 0, ζ)": {"ζ = 0": [0, 0, 0, 63, 99, 136, 149, 157, 159, 177, 217, 222, 264, 303, 314, 360, 375, 393, 398, 405, 424, 431, 437, 440, 471, 522, 618, 621, 668, 711], "ζ = 1/4*": [60, 65, 94, 126, 128, 140, 145, 150, 176, 189, 213, 244, 270, 303, 324, 356, 364, 377, 383, 405, 421, 443, 464, 468, 489, 532, 597, 605, 677, 719], "ζ = 1/2": [90, 103, 103, 116, 121, 133, 176, 189, 210, 220, 230, 240, 253, 328, 329, 337, 367, 378, 382, 389, 404, 443, 490, 511, 521, 540, 553, 586, 690, 724]}}, "density_of_states": {"bin_width_cm-1": 40, "percent_of_modes": [0, 2, 10, 9, 5, 8, 7, 6, 7, 11, 7, 4, 7, 3, 3, 5, 3, 3, 0]}, "mean_frequency_cm-1": 338, "mean_frequency_by_element_cm-1": {"La": 133, "Ni": 307, "Al": 398, "O": 401}, "debye_temperature_of_the_mean_frequency_K": 648, "widest_gap_cm-1": 0, "zero_point_energy_meV_per_atom": 62.8, "vibrational_free_energy_meV_per_atom": {"50 K": 63, "100 K": 61, "200 K": 52, "298 K": 35, "600 K": -53, "1000 K": -226}, "vibrational_entropy_J_per_K_mol_atoms": {"50 K": 1.2, "100 K": 4.7, "200 K": 12.9, "298 K": 19.9, "600 K": 35.2, "1000 K": 47.4}, "isochoric_heat_capacity_J_per_K_mol_atoms": {"50 K": 2.8, "100 K": 7.9, "200 K": 15.7, "298 K": 19.6, "600 K": 23.3, "1000 K": 24.3}, "isochoric_specific_heat_at_298_K_J_per_g_K": 0.426, "mean_on_site_force_constant_N_per_m": {"La": 180, "Ni": 383, "Al": 274, "O": 176}, "rms_displacement_along_one_axis_at_298_K_Å": null, "rms_displacement_along_one_axis_at_0_K_Å": null, "rms_displacement_by_axis_at_298_K_Å": null}, "structure": {"cell": {"a": 9.422, "b": 5.333, "c": 5.379, "beta": 123.86}, "sites": [["La", "4i", 0.2518, 0, 0.7556], ["Ni", "2a", 0, 0, 0], ["Al", "2d", 0, 0.5, 0.5], ["O", "4i", 0.2647, 0, 0.3198], ["O", "8j", 0.0309, 0.2493, 0.7825]], "relaxed_in": "r²SCAN+U (U = 2.4 eV on Ni)", "starting_structure": "a calculated one from the Alexandria database"}, "ground_state": {"method": "r²SCAN+U", "program": "dft", "energy_above_hull_meV_per_atom": 41, "magnetic_order": "ferromagnetic"}, "notes_on_the_results": {"notes": ["No mode is imaginary at the wavevectors that were calculated. Between them the interpolation dips to 8i cm⁻¹ in a few modes, which is probably its own error. Calculated directly at q = (2/5, 0, 0), where it gave 8i, the lowest mode is 16 cm⁻¹.", "The optical frequencies at Γ are without the shift of the longitudinal modes, which takes none above the highest.", "The zone's boundary is listed only where a wave doubles the cell. The softest mode there has 56% of its kinetic energy on La and 44% on O. O moves furthest.", "The spectrum has no gap wider than 6 cm⁻¹.", "The displacements are unsettled and may be far off, and the sums at 50 to 200 K are less sure than the rest, since they rest on the longest waves, which the interpolation makes too soft.", "The forces are those of its calculated ferromagnetic order at 0 K.", "The dispersion's lines are in the reciprocal axes of the conventional cell, and run from Γ up to the wave that doubles the primitive cell. A point with * is interpolated, which is least sure for the lowest branches, and can make a real mode imaginary. At ζ = 0 the longitudinal modes have their shift for that direction. Here the interpolation may well make the lowest modes too soft.", "The remaining notes are on the crystal's structure and ground state.", "The crystal's relaxation began in space group P2_1/c with 20 atoms in the primitive cell, and ended within 0.03 Å of the higher symmetry of space group C2/m."]}, "run_times": {"this_property": ["r²SCAN+U single point, 94 runs (spin-polarised): from 35 s (20 atoms, 280 k-points) to 15 min (100 atoms, 56 k-points) on 16 vCPUs, summing to 4.7 h.", "r²SCAN+U single point (100 atoms, 56 k-points, spin-polarised): 9.3 min on 32 vCPUs (Intel Xeon).", "PBEsol+U single point, 5 runs (spin-polarised): from 18 s (20 atoms, 36 k-points) to 39 s (10 atoms, 7×7×7 k-mesh) on 4 vCPUs (Intel Xeon), summing to 2.1 min.", "PBEsol+U single point, 2 runs (20 atoms, spin-polarised): 15 s (192 k-points) and 21 s (200 k-points) on 16 vCPUs.", "PBEsol+U search for the lowest filling of the orbitals, 2 runs (20 atoms, 12 k-points, spin-polarised, light settings): 17 to 36 s each on 4 vCPUs (Intel Xeon).", "PBEsol+U relaxation (20 atoms, 90 k-points, spin-polarised, 8 steps): 21 s on 16 vCPUs (Intel Xeon).", "PBEsol+U single point with band energies (10 atoms, 7×7×7 k-mesh, bands at 286 k-points, spin-polarised): 13 s on 16 vCPUs (Intel Xeon).", "PBEsol+U single point with band energies, 2 runs (10 atoms, 7×7×7 k-mesh, spin-polarised): 32 s (bands at 37 k-points) and 42 s (bands at 30 k-points) on 4 vCPUs (Intel Xeon).", "PBEsol+U DFPT permittivity and Born charges with their ground state (10 atoms, 7×7×7 k-mesh, further k-points of its own for the field's response, spin-polarised): 1.8 min on 16 vCPUs (Intel Xeon).", "phonopy, phonon spectrum and thermal properties from given force constants (10 atoms): 4 s on 4 vCPUs (AMD EPYC).", "phonopy, phonon density of states from given force constants (10 atoms): 2 s on 4 vCPUs (AMD EPYC).", "phonopy, phonon dispersion from given force constants (10 atoms): 1 s on 4 vCPUs (AMD EPYC).", "Together these used 82 vCPU-hours."]}}